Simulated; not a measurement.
{"material": "amorphous Hf₅₁La₂₄Nb₂₀Zr₅ oxide", "family": "amorphous high-κ oxides", "design": {"base": "Hf", "second": "La", "second_percent": 24, "third": "Zr", "third_percent": 5, "fourth": "Nb", "fourth_percent": 20, "nitrogen": 0}, "nominal_atomic_percent": {"Hf": 17.11, "La": 8.05, "Nb": 6.71, "O": 66.44, "Zr": 1.68}, "method": "One cell of this glass, which learned potentials quenched from the melt and DFT then relaxed. One cell's values scatter about the glass's. Springs kept the hot anions from pairing. So fast a quench leaves more disorder than a real glass has, and the composition may really crystallise or unmix. VASP then calculated the cells in r²SCAN+rVV10 at one k-point, without spin. A cell counts as relaxed if no force is over 0.15 eV/Å. A learned potential proposes how the ions follow a strain or a field, and directions in which it slides are pinned. That can leave one cell's modulus a fifth too high. The moduli are Voigt's averages, an upper bound. Neighbours are counted within 1.32 times the cation's usual distance to its three nearest anions, and their means are over the cations. The mean bond length averages each kind of bond's median. The formation energy is from the elements' crystals and molecules, whose runs had their own cutoff and k-meshes, with no correction. The electrons' responses are plain r²SCAN's. The spectrum is of independent electrons on a finer mesh, with the empty bands raised by HSE06's shift. Tauc's line is fitted where α is 30,000 to 200,000 per cm, and no gap is given where it ends well below the cells' lowest transitions. The index is at 633 nm, from ε∞ in a finite field, with that spectrum's dispersion.", "check_against_measurements": {"summary": "Against measurements on dense films and bulk glasses of oxides and oxynitrides, this method's mean error, and its root-mean-square error in a change, were: density 1% low and 5% (45 cases); Young's modulus 18% low and 21% (29 cases); index 1% high and 3% (34 cases); dielectric constant κ 3% low and 37% (76 cases); Tauc gap 13% low and 23% (31 cases, and 1 with no value). Over amorphous materials of all sorts, they were 1% high and 2% for 50 bond lengths, and 1% high and 13% for 53 coordination numbers. No formation energy or thermal conductivity was compared.", "properties": {"density": {"bar": "met", "least_change_taken_as_resolved": "12%"}, "Young's modulus": {"bar": "missed, with an error in a change of 21% (23% among films), against a bar of 11% and 64% for predicting no change", "least_change_taken_as_resolved": "26%"}, "refractive index": {"bar": "missed, with an error in a change of 4.1% among films, against a bar of 3.5% and 19% for predicting no change", "least_change_taken_as_resolved": "7%"}, "dielectric constant κ": {"bar": "missed, with an error in a change of 37% (45% among films), against a bar of 15% and 90% for predicting no change", "least_change_taken_as_resolved": "57%"}, "Tauc gap": {"bar": "missed, with an error in a change of 23%, against a bar of 9% and 39% for predicting no change", "least_change_taken_as_resolved": "26%"}, "mean bond length": {"bar": "missed, with an error in a change of 2.7% among films, against a bar of 2% and 22% for predicting no change", "least_change_taken_as_resolved": "4%"}, "mean coordination number": {"bar": "missed, with an error in a change of 13% (15% among films), against a bar of 10% and 69% for predicting no change", "least_change_taken_as_resolved": "17%"}}}, "atoms_in_the_cell": {"Hf": 17, "La": 8, "Nb": 6, "O": 65, "Zr": 2}, "density_g_per_cm3": 7.178, "youngs_modulus_gpa": 83.592, "mean_coordination": 6.364, "mean_bond_length_angstrom": 2.19, "formation_energy_ev_per_atom": -3.56, "static_dielectric_constant": 20.528, "refractive_index": 2.06, "tauc_gap_ev": 4.613, "bulk_modulus_gpa": 84.244, "shear_modulus_gpa": 31.317, "electronic_dielectric_constant": 4.107, "hse06_gap_between_levels_at_gamma_ev": 4.608, "failures": [], "structure_from_the_learned_potential": {"cubic_cell_side_angstrom": 11.125, "positions_angstrom": {"Hf": [[3.755, 5.227, 6.264], [8.685, 8.254, 4.368], [8.741, 7.302, 0.917], [5.777, 2.297, 6.166], [6.905, 8.439, 9.555], [1.48, 7.121, 7.998], [3.163, 1.985, 0.741], [0.401, 4.7, 5.306], [2.871, 2.24, 7.856], [6.429, 4.338, 0.537], [6.5, 7.591, 6.473], [4.307, 7.968, 4.275], [9.494, 6.691, 8.001], [2.753, 2.431, 4.603], [7.607, 10.379, 1.352], [2.212, 10.264, 10.151], [0.88, 7.896, 4.976]], "La": [[9.182, 1.94, 4.327], [5.949, 1.274, 9.697], [9.765, 10.479, 9.787], [0.353, 4.632, 1.87], [7.494, 5.185, 4.14], [3.94, 9.932, 7.256], [0.699, 8.504, 1.622], [3.251, 4.715, 9.955]], "Nb": [[6.883, 4.667, 8.21], [9.023, 2.613, 0.712], [3.973, 5.876, 2.196], [0.698, 11.082, 6.722], [4.711, 9.016, 0.473], [10.629, 3.677, 8.836]], "O": [[4.38, 7.387, 6.252], [7.151, 0.896, 2.868], [4.31, 10.399, 10.127], [5.08, 7.822, 10.213], [6.318, 7.308, 4.428], [5.058, 1.121, 4.582], [0.121, 6.22, 9.101], [10.069, 2.019, 8.622], [9.36, 9.286, 1.047], [10.631, 6.699, 0.976], [3.518, 2.05, 2.749], [10.197, 2.5, 2.187], [5.289, 2.369, 0.843], [10.271, 3.712, 10.853], [0.254, 6.224, 3.986], [4.858, 9.703, 5.052], [5.542, 4.494, 2.563], [7.521, 2.923, 10.574], [9.689, 4.109, 4.596], [7.326, 0.88, 5.86], [4.778, 1.05, 7.578], [10.531, 8.897, 4.054], [7.338, 10.413, 10.023], [8.512, 6.808, 5.972], [7.815, 3.539, 1.928], [1.822, 6.313, 6.045], [10.932, 7.641, 6.877], [2.368, 8.353, 3.737], [1.812, 0.375, 8.421], [6.008, 9.049, 7.861], [7.626, 5.843, 0.195], [2.37, 8.75, 8.668], [10.635, 4.628, 7.126], [8.555, 6.906, 2.854], [8.831, 0.755, 0.508], [4.636, 5.41, 0.494], [1.249, 3.505, 3.853], [1.389, 3.371, 8.827], [10.406, 10.373, 7.574], [3.649, 2.228, 9.828], [2.162, 3.628, 0.698], [4.395, 3.494, 4.996], [6.942, 8.512, 0.604], [2.841, 8.961, 0.624], [0.471, 9.462, 10.623], [7.578, 9.238, 5.745], [6.073, 5.306, 6.518], [6.936, 3.048, 4.57], [2.25, 6.143, 1.666], [7.231, 6.781, 8.25], [2.142, 3.725, 6.229], [11.032, 1.034, 5.461], [2.523, 1.114, 6.115], [4.649, 7.651, 2.18], [7.742, 9.629, 3.229], [4.332, 3.624, 7.537], [7.021, 2.876, 7.718], [3.115, 5.954, 8.131], [5.521, 10.471, 1.387], [8.744, 4.83, 8.684], [1.618, 9.582, 6.075], [3.804, 5.889, 4.143], [5.735, 4.559, 9.617], [8.981, 8.077, 9.482], [1.934, 0.522, 0.443]], "Zr": [[5.654, 2.373, 2.985], [6.567, 10.738, 4.589]]}}, "structure_relaxed_by_dft": {"cubic_cell_side_angstrom": 11.109, "positions_angstrom": {"Hf": [[3.756, 5.206, 6.236], [8.643, 8.224, 4.345], [8.709, 7.307, 0.901], [5.769, 2.282, 6.166], [6.875, 8.386, 9.562], [1.469, 7.094, 7.973], [3.167, 1.977, 0.748], [0.422, 4.681, 5.295], [2.888, 2.233, 7.866], [6.434, 4.359, 0.536], [6.48, 7.579, 6.471], [4.29, 7.959, 4.28], [9.463, 6.673, 7.985], [2.73, 2.395, 4.594], [7.588, 10.391, 1.345], [2.197, 10.245, 10.142], [0.858, 7.874, 4.97]], "La": [[9.173, 1.914, 4.307], [5.951, 1.287, 9.711], [9.712, 10.469, 9.735], [0.343, 4.654, 1.882], [7.493, 5.166, 4.156], [3.936, 9.914, 7.285], [0.668, 8.533, 1.621], [3.248, 4.735, 9.975]], "Nb": [[6.855, 4.641, 8.207], [9.035, 2.629, 0.693], [3.951, 5.87, 2.196], [0.735, 11.078, 6.682], [4.693, 9.017, 0.488], [10.637, 3.693, 8.838]], "O": [[4.364, 7.36, 6.251], [7.152, 0.914, 2.855], [4.295, 10.395, 10.106], [5.029, 7.808, 10.215], [6.317, 7.316, 4.417], [5.059, 1.099, 4.596], [0.112, 6.194, 9.092], [10.069, 2.022, 8.659], [9.329, 9.281, 1.044], [10.596, 6.706, 0.978], [3.515, 1.988, 2.756], [10.195, 2.475, 2.164], [5.286, 2.398, 0.848], [10.271, 3.765, 10.845], [0.231, 6.203, 3.97], [4.863, 9.673, 5.073], [5.55, 4.494, 2.561], [7.526, 2.951, 10.552], [9.692, 4.073, 4.598], [7.34, 0.862, 5.864], [4.789, 1.04, 7.601], [10.498, 8.868, 4.031], [7.305, 10.377, 10.034], [8.487, 6.786, 5.971], [7.862, 3.614, 1.904], [1.815, 6.298, 6.014], [10.905, 7.614, 6.861], [2.352, 8.339, 3.742], [1.833, 0.359, 8.411], [6.0, 9.018, 7.87], [7.569, 5.901, 0.093], [2.365, 8.706, 8.682], [10.66, 4.62, 7.121], [8.512, 6.872, 2.829], [8.791, 0.771, 0.478], [4.659, 5.455, 0.503], [1.283, 3.534, 3.821], [1.406, 3.363, 8.824], [10.396, 10.41, 7.512], [3.65, 2.257, 9.83], [2.194, 3.641, 0.747], [4.385, 3.451, 4.948], [6.896, 8.513, 0.625], [2.817, 8.958, 0.638], [0.438, 9.47, 10.582], [7.564, 9.214, 5.746], [6.055, 5.288, 6.502], [6.93, 3.025, 4.567], [2.24, 6.167, 1.637], [7.203, 6.746, 8.248], [2.15, 3.696, 6.219], [11.108, 1.041, 5.361], [2.558, 1.094, 6.135], [4.627, 7.65, 2.194], [7.739, 9.628, 3.224], [4.367, 3.585, 7.48], [7.034, 2.861, 7.702], [3.087, 5.899, 8.096], [5.496, 10.494, 1.385], [8.737, 4.808, 8.633], [1.627, 9.535, 6.089], [3.812, 5.869, 4.146], [5.694, 4.491, 9.612], [8.956, 8.065, 9.469], [1.913, 0.535, 0.432]], "Zr": [[5.626, 2.379, 2.996], [6.563, 10.716, 4.591]]}}, "run_times": ["melt and quench on the learned potential PET-MAD-S 1.6 (with VASP's single points, to correct its pressure), 6 runs (98 to 102 atoms): 5,123 to 7,052 s each on 4 vCPUs (AMD EPYC).", "r²SCAN+rVV10 relaxation in VASP, 6 runs (98 to 102 atoms): 839 to 1,383 s each on 16 vCPUs (AMD EPYC, Intel Xeon).", "r²SCAN response to a field in VASP, 4 runs (98 to 102 atoms): 1,797 to 4,821 s each on 16 vCPUs (AMD EPYC, Intel Xeon).", "r²SCAN response to a field in VASP (again, by damped steps, as the Born charges had missed their sum rule) (98 atoms): 6,436 s on 16 vCPUs (AMD EPYC).", "r²SCAN+rVV10 force constants in VASP, 4 runs (98 to 102 atoms): 916 to 3,582 s each on 16 vCPUs (AMD EPYC, Intel Xeon).", "r²SCAN+rVV10 elastic constants in VASP, 5 runs (98 to 102 atoms): 1,879 to 3,783 s each on 16 vCPUs (AMD EPYC).", "HSE06 levels in VASP, 4 runs (98 to 102 atoms): 392 to 514 s each on 16 vCPUs (AMD EPYC, Intel Xeon).", "r²SCAN optical spectrum in VASP, 4 runs (98 to 102 atoms): 663 to 1,320 s each on 16 vCPUs (AMD EPYC, Intel Xeon).", "r²SCAN+rVV10 elastic constants in VASP, with no result: 2,139 s on 16 vCPUs (AMD EPYC)."]}